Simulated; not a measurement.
{"formula": "Ti6Nb2Mo", "space_group": "P-3m1", "property": "magnetocrystalline anisotropy and orbital moments", "method": {"name": "r²SCAN with spin–orbit coupling, in the projected form, by second variation, summed by tetrahedra", "program": "dft", "known_error": "On 20 ferromagnetic metals in our tests, given their measured structures and orders, it had the measured easy direction for 16 and the anisotropy constant within a factor of two for 10, but another order can reverse its sign. r²SCAN has no unique form for spins that can tilt. On 60 random magnets with small cells, in the DFT code but with smearing, older PAW data and coarser k-meshes, the spin–orbit part in its multicollinear form, which we trust less, differed from the projected form's by a median of 21%, and had the other sign for 6. In the projected form, second variation came within 10% of self-consistent runs for 56 of the 58 of those that had both."}, "notes": ["The anisotropy field is 2K/M, the magnetic hardness is √(K/μ₀M²), and the bound on the energy product is for a coercivity as large as that field.", "The anisotropy is for 0 K, and includes the dipolar energy. We haven't tested the orbital moments against measurements.", "An element's sites are numbered as they come in the structure.", "The remaining notes are on the crystal's structure and ground state.", "r²SCAN can give a metal moments that are too large, or that the real one lacks, and can choose the wrong order."], "values": {"anisotropy_constant_MJ_per_m3": 0.25, "anisotropy_energy_meV_per_magnetic_atom": 0.061, "easy_axis": "c", "direction_is_clear_of_the_k_point_error": true, "anisotropy_field_T": 1.7, "magnetic_hardness_parameter": 1.52, "bound_on_the_energy_product_kJ_per_m3": 27, "spin_magnetisation_T": 0.37, "orbital_moments_μB": {"spins along c": {"Ti1": -0.023, "Ti2": -0.013, "Ti3": -0.015, "Nb": -0.01, "Mo": 0.0}, "spins along a": {"Ti1": -0.022, "Ti2": -0.008, "Ti3": -0.019, "Nb": -0.01, "Mo": -0.002}}}, "structure": {"cell": {"a": 4.547, "c": 8.622}, "sites": [["Ti", "2c", 0, 0, 0.3263], ["Ti", "2d", "1/3", "2/3", 0.0994], ["Ti", "2d", "1/3", "2/3", 0.7777], ["Nb", "2d", "1/3", "2/3", 0.4443], ["Mo", "1a", 0, 0, 0]], "relaxed_in": "r²SCAN", "starting_structure": "a calculated one from the Alexandria database"}, "ground_state": {"method": "r²SCAN", "program": "dft", "energy_above_hull_meV_per_atom": 59, "magnetic_order": "ferromagnetic"}, "notes_on_the_results": {"notes": ["Spin–orbit coupling is added to the collinear state by second variation. In r²SCAN the spin moments within atomic spheres are Ti1 0.82, Ti2 0.37, Ti3 0.99, Nb −0.21, Mo −0.41 μB. The magnetic atoms are taken to be those of Ti1 and Ti3.", "The easy axis is c. Spins at right angles to it, along a, cost 0.061 meV per magnetic atom more, so K = 0.251 MJ/m³, to within about 0.054 from the k-points and how they are summed.", "In meV per magnetic atom, the energy along a less that along c is made of +0.0391 from spin–orbit coupling in second variation with smearing, +0.0259 from removing the smearing and −0.0045 from the dipolar fields between the atoms (without a sample's shape). Half the change in each element's spin–orbit energy is Ti −0.0022, Nb −0.0061, Mo +0.0449. That splits what two elements cause together equally between them, and would add up to the first part if second order were exact. The shares leave out what removing the smearing adds, so they are at best a rough guide to which element causes the anisotropy.", "Orbital moments are means over a site's atoms, projected on orthogonalised (Löwdin) atomic orbitals, in second variation, and positive where parallel to the atom's spin.", "The dipolar part is summed over the spin density of the run without spin–orbit coupling. It leaves out each atom's field on itself, taking an atom to be all the points that lie nearest to it. With touching spheres as the atoms, it would be −0.005 meV per magnetic atom, in place of −0.004.", "In its projected form, r²SCAN sees the spin density only along the direction that is being tested, so a tilt of the spins away from that direction has no exchange field.", "The finest k-mesh has 2,560 points. The directions' energies are summed on it by tetrahedra, which have no smearing but converge more slowly with the k-mesh. The density, the spin and orbital moments and the elements' shares have a Gaussian smearing of 0.1 eV. The PAW data and the cutoff, of 495 eV, are the defaults of the DFT code."]}, "run_times": {"this_property": ["r²SCAN single point (9 atoms, 320 k-points, spin-polarised): 26 s on 4 vCPUs (Intel Xeon).", "NumPy and SciPy, dipolar sum over the spin density: 5 s on 4 vCPUs (Intel Xeon).", "r²SCAN single point with force-theorem magnetic anisotropy, continued from the converged state (9 atoms, 320 k-points, 2,560-point k-mesh for the non-self-consistent bands, spin-polarised): 3.5 min on 4 vCPUs (Intel Xeon).", "Together these used 16 vCPU-minutes."]}}